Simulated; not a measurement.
{"formula": "Ti4Ta2Ge3C3", "space_group": "C2/c", "property": "plasma frequency and Fermi velocity", "method": {"name": "r²SCAN", "program": "The DFT code and BoltzTraP2 26.3.1", "known_error": "In our tests on 28 metals, its plasma frequencies missed the measured ones by 13% in the median and were mostly too high, most of all in the magnets Fe and FeSn, at 1.7 and 2.6 times the measured."}, "notes": ["BoltzTraP2 interpolated the bands from 11012 irreducible k-points. The sums over the Fermi surface are at 300 K, without spin–orbit coupling. The plasma frequency is Drude's, unscreened. All electrons are taken to have one mean free path λ, which isn't calculated. Correlations that make electrons heavier are left out."], "values": {"plasma_frequency_eV": 4.68, "rms_fermi_velocity_1e5_m_per_s": 5.45, "resistivity_times_mean_free_path_1e-16_ohm_m2": 13.1, "lowest_plasma_frequency_eV": 3.69, "highest_plasma_frequency_eV": 5.11, "resistivity_times_mean_free_path_along_best_axis_1e-16_ohm_m2": 11.5, "resistivity_times_mean_free_path_along_worst_axis_1e-16_ohm_m2": 18.1}, "structure": {"cell": {"a": 9.328, "b": 5.385, "c": 13.284, "beta": 103.54}, "sites": [["Ti", "8f", 0.1135, 0.0809, 0.0907], ["Ti", "8f", 0.2186, 0.0847, 0.4093], ["Ta", "8f", 0.0538, 0.4154, 0.9078], ["Ge", "4e", 0, 0.9275, 0.25], ["Ge", "8f", 0.172, 0.4112, 0.2497], ["C", "4c", 0.25, 0.25, 0], ["C", "8f", 0.0837, 0.2489, 0.5]], "relaxed_in": "r²SCAN", "starting_structure": "a calculated one from the Open Quantum Materials Database"}, "ground_state": {"method": "r²SCAN", "program": "dft", "energy_above_hull_meV_per_atom": 0, "magnetic_order": "none"}, "notes_on_the_results": {"notes": ["The plasma frequency is 5.11 eV at 2° from a, 5.10 along b and 3.69 at 2° from the normal to the ab plane, with a root mean square of 4.68. On their own k-mesh, these sums have 0.38 states per eV and atom at the Fermi level.", "The resistivity times λ is 18.1 × 10⁻¹⁶ Ω m² at 2° from the normal to the ab plane and 11.5 across that direction, with a harmonic mean of 13.1."]}, "run_times": {"this_property": ["r²SCAN single point with band energies, 25 runs (24 atoms, 144 k-points): from 23 s (bands at 70 k-points) to 2.5 min (bands at 897 k-points) on 16 vCPUs (AMD EPYC), summing to 37 min.", "BoltzTraP2, band interpolation and Boltzmann transport, 4 runs (24 atoms, 10 bands): from 6 s (70 irreducible k-points) to 11 s (1,357 irreducible k-points) on 4 vCPUs (Intel Xeon), summing to 29 s.", "BoltzTraP2, band interpolation and Boltzmann transport, 2 runs (24 atoms, 10 bands): 34 s (3,588 irreducible k-points) and 5.5 min (11,012 irreducible k-points) on 32 vCPUs (Intel Xeon).", "Together these used 13 vCPU-hours."]}}